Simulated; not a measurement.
{"formula": "LiZnRhF6", "space_group": "P4_2nm", "property": "orbital make-up of the electronic states", "method": {"name": "r²SCAN, with Löwdin's projections of the states", "program": "our DFT code", "known_error": "In our tests on 61 crystals, our DFT code and VASP agreed within 0.05 eV on a centre and 1 point on a share nine times in ten, but another choice of orbitals often changes a share by 10 to 60% of itself, and typically moves a centre by 0.1 eV, or by 0.3 for an early metal's d and 0.7 for a metal's p."}, "notes": ["Our DFT code projects the states on free atoms' orbitals, made orthogonal by Löwdin's method, and our own script averages over energy, so counts and shares are approximate.", "A shell's centre is the mean energy of the middle 80% of its filled states, over all its element's atoms, and its marks are the means around their 10% and 90% points. Its count includes its share of the bonds, so a formally empty shell has one too.", "What a shell has below the lowest energy that is counted, as in the 2s bands of N, O and F, is left out, so its count can be short.", "In our tests against measurement (in arXiv:1505.05245 and arXiv:2007.11150), r²SCAN put the d states of Zn and Cd 1.6 to 3.2 eV too high.", "Energies are from the valence-band top, and states are counted down to −12 eV, or −17 for Zn 3d. A shell may have gaps between its marks, so its centre is a mean and needn't be a level. Weight in a distant band can pull a mark far out, and the centre too.", "The shares of the highest filled and the lowest empty state are means over any states that are degenerate with them. Those within 0.3 eV can differ, since a flatter band nearby can outweigh that state.", "The rest of the states lies in shells that aren't named, such as most elements' outer s, or in no orbital, as between the atoms. Most metals' empty p shells aren't projected on, so their neighbours' counts and shares take in part of that weight.", "The remaining notes are on the crystal's structure and ground state.", "In our tests on compounds of Rh, Ir, Pd, Pt or Au with oxygen or a halogen, the gap in r²SCAN was typically 30 to 50% narrower than HSE06's, which may itself be too wide."], "values": {"filled_shells": {"Zn 3d": {"electrons_per_atom": 9.9, "centre_eV": -4.41, "lower_mark_eV": -6.2, "upper_mark_eV": -2.4}, "Rh 4d": {"electrons_per_atom": 7.0, "centre_eV": -1.72, "lower_mark_eV": -6.3, "upper_mark_eV": 0.0}, "F 2p": {"electrons_per_atom": 5.7, "centre_eV": -4.41, "lower_mark_eV": -6.4, "upper_mark_eV": -2.4}}, "shares_within_0.3_eV_of_the_valence_band_top_percent": {"Rh 4d": 74, "F 2p": 24, "Zn 3d": 1, "the rest": 1}, "shares_within_0.3_eV_of_the_conduction_band_bottom_percent": {"Rh 4d": 67, "F 2p": 25, "the rest": 8}, "shares_of_the_highest_filled_state_percent": {"Rh 4d": 74, "F 2p": 24, "the rest": 1}, "shares_of_the_lowest_empty_state_percent": {"Rh 4d": 68, "F 2p": 21, "the rest": 11}}, "structure": {"cell": {"a": 4.661, "c": 9.249}, "sites": [["Li", "2a", 0, 0, 0], ["Zn", "2a", 0, 0, 0.3302], ["Rh", "2a", 0, 0, 0.6661], ["F", "4c", 0.1945, 0.1945, 0.5022], ["F", "4c", 0.1944, 0.1944, 0.8304], ["F", "4c", 0.1991, 0.1991, 0.1648]], "relaxed_in": "r²SCAN", "starting_structure": "a calculated one from the Materials Project"}, "ground_state": {"method": "r²SCAN", "program": "our DFT code", "energy_above_hull_meV_per_atom": 0, "magnetic_order": "none"}, "run_times": {"this_property": ["Our DFT code, r²SCAN single point with density of states (18 atoms, 108 k-points, 864-point k-mesh for the density of states): 38 s on 16 vCPUs (Intel Xeon)."]}}